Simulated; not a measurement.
{"formula": "AgCoF4", "space_group": "P2_1/c", "property": "altermagnetism and spin splitting", "method": {"name": "r²SCAN+U (U = 2.3 eV on Co)", "program": "dft", "known_error": "Its classing of a given order agreed with a second analysis for all 137 antiferromagnets in our tests, and r²SCAN overstated the largest splitting by 40% in the one metal that we set against photoemission (Yang et al., arXiv:2405.12575)."}, "notes": ["These values belong to the calculated collinear order, which may well not be the real one, and another order would have others.", "In the calculated order, spins are opposed in all of the Co–Co pairs at 3.69 Å and in none at 5.09 Å. The real crystal's pattern can be another.", "The remaining notes are on the crystal's structure and ground state.", "In our tests on five chlorides and bromides, the gap in r²SCAN with a U was up to 1.5 eV too narrow. We have tested no fluoride, whose gap may be several eV too narrow.", "r²SCAN+U can choose the wrong magnetic order, or give one to a crystal that really has none."], "caution": "Some of these results are doubtful; see the notes after them.", "structure": {"cell": {"a": 5.602, "b": 5.095, "c": 5.339, "beta": 97.43}, "sites": [["Ag", "2a", 0, 0, 0], ["Co", "2d", 0.5, 0, 0.5], ["F", "4e", 0.1949, 0.1309, 0.4098], ["F", "4e", 0.3909, 0.6904, 0.2875]], "relaxed_in": "r²SCAN+U (U = 2.3 eV on Co)", "starting_structure": "a guess, made by putting other elements into another crystal's structure, and relaxing or resizing it with learned potentials"}, "values": {"is_altermagnet": true, "largest_spin_moment_within_a_sphere_μB": 3.03, "wave_type": "d", "mean_splitting_in_the_top_1_eV_of_filled_states_eV": 0.048, "mean_splitting_in_the_bottom_1_eV_of_empty_states_eV": 0.033, "largest_splitting_in_those_filled_states_eV": 0.228, "is_clearly_below_other_sorts_of_order": false, "best_other_order_less_best_altermagnet_meV_per_magnetic_atom": 0.7}, "ground_state": {"method": "r²SCAN+U", "program": "dft", "energy_above_hull_meV_per_atom": 0, "magnetic_order": "antiferromagnetic"}, "notes_on_the_results": {"notes": ["It is an altermagnet, of d-wave type. No translation or inversion takes one spin's atoms to the other's, but a twofold screw rotation does. So the two spins' bands are split, with a sign that changes across two surfaces through Γ. Of the orders that were searched, the best that isn't an altermagnet lies within 1 meV per Co of it, which is too close to rank. That compares the best order of each sort on the structure and k-points of the search's rougher runs, and so leaves out what each gains by relaxing. An order that alternates from cell to cell is no altermagnet. For each of the 7 distinct ways to double the cell, the one that is most like this order was also run, with no atom moved from this order's own relaxed structure. The lowest of those, which alternates across the (100) planes, lies within 1 meV per Co of it, which is too close to rank. The energy that is given for the best other order counts the lowest of the doubled cells too.", "The splittings leave out spin–orbit coupling, and are between each band and the same band of the other spin at its k-point. A mean splitting is over a mesh of 1,009 k-points that is skewed to keep off the planes where symmetry allows no splitting. The largest splitting found in the top 1 eV of the filled states is 0.23 eV, between −0.33 and −0.10 eV from the valence top, at a point near k = (0.25, 0.3, −0.02). Bands are paired in order of energy, which understates a splitting where they cross. Here k is in the reciprocal axes of the conventional cell.", "The remaining notes are on the crystal's structure and ground state.", "The crystal's relaxation began in space group P-1 with 12 atoms in the primitive cell, and ended within 0.03 Å of the higher symmetry of space group P2_1/c."]}, "run_times": {"this_property": ["r²SCAN+U single point with band energies (12 atoms, 250 k-points, bands at 504 k-points, spin-polarised): 39 s on 16 vCPUs (Intel Xeon).", "r²SCAN+U single point, 8 runs (spin-polarised): from 10 s (12 atoms, 128 k-points) to 48 s (24 atoms, 64 k-points) on 16 vCPUs (Intel Xeon), summing to 4.6 min.", "Together these used 84 vCPU-minutes."]}}